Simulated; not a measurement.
{"molecule": "ZrCpBr2", "what": "The cross section and rate for the ionisation of dibromo(cyclopentadienyl)zirconium by electrons, with its polarisability, in the gas", "formula": "C5H5Br2Zr", "ligands": {"Cp": "cyclopentadienyl"}, "about": "Each species is calculated as one molecule in vacuum, in its lowest form found. Molecules are chosen to fill series, and some have never been made.", "series": ["The ions of MCpBr2, in the gas", "The ions of ZrBr2X, in the gas", "The ions of ZrCpX2, in the gas", "The ions of ZrCpBrₙ, in the gas"], "method": {"structure": "The lowest form found of the neutral, a doublet, from starts that the learned potential OrbMol-v2 proposed. It was relaxed in ωB97X-D3(BJ), in PySCF.", "cross_section": "The binary-encounter-Bethe (BEB) model of Kim and Rudd (Phys. Rev. A 50, 3954), a formula with no fitted constant, on the binding and kinetic energies of Hartree–Fock orbitals from PySCF 2.15.1. Those are in def2-TZVP. The level with the largest share (99%) of the orbital that ωB97X-D3(BJ)'s ion lacks is moved to ωB97M-V's vertical ionisation energy, as is any that lies above that, and the others keep Hartree–Fock's energies, which are often too deep. The rates depend strongly on those levels, so they're rougher than the peak. It's the total over all the ions that a collision gives, but leaves out excitation followed by autoionisation. Orbitals of like energies are listed together. Atoms beyond Ne have that basis uncontracted, and SBKJC core potentials, after Huo and Kim (Chem. Phys. Lett. 319, 576). Ionisation from those cores is left out.", "on_G₀W₀'s_levels": "The same sum, on ωB97X-D3(BJ)'s orbitals in that basis, with their binding energies from PySCF's G₀W₀ (density-fitted, by analytic continuation), and with no level moved. Each estimates a band of the photoelectron spectrum, without spin–orbit coupling, though beyond about 20 eV a real band often breaks up into satellites. Levels that DFT puts deeper than 40 eV only keep DFT's energies, and are marked so. A level's make-up is Löwdin's, in the free atoms' orbitals. Each spin has levels of its own, which only roughly stand for the ion's multiplets.", "dipole_and_polarisability": "ωB97M-V without its VV10 term, in PySCF, with all electrons in x2c-TZVPPall and diffuse functions. The polarisability is the electronic part alone, from the dipole in small static fields."}, "checks_against_measurements": ["On 1 measured peak cross section of a transition metal's compound, BEB on Hartree–Fock's levels is off by 0.30 Å² (2.0%), but that is too few to judge. BEB on G₀W₀'s levels is off by 9.7%.", "The rates, and the cross sections away from the peak, aren't checked.", "On 23 measured first photoelectron bands of transition metals' compounds (mostly closed shells), G₀W₀ is off by a mean of 0.25 eV (2.6%) and at most 0.7 eV, which passes the limit of 5% that was set beforehand. Their deeper levels aren't checked.", "On 16 measured polarisabilities (of hydrides, halides, three metallocenes and OsO4), ωB97M-V is off by a mean of 0.31 Å³ (3.6%), which passes the limit of 6% that was set beforehand, as do its trends. It had no case like this one, so this counts as unchecked."], "vertical_ionisation_energy_eV": {"ωB97M-V": 6.95, "PBE0-D3(BJ)": 6.89, "r²SCAN-D4": 6.88, "B2GP-PLYP-D3(BJ)": 6.83, "CCSD(T)": 6.92}, "Hartree–Fock_orbitals_[binding_eV,kinetic_eV,electrons]": [[8.6, 33.5, 1, "moved to the ionisation energy"], [9.8, 27.5, 2], [10.3, 29.3, 2], [11.2, 17.2, 4], [11.2, 19.4, 2], [11.4, 17.0, 2], [12.2, 21.4, 3], [12.4, 21.4, 1], [15.3, 36.5, 4], [15.5, 26.1, 2], [16.0, 34.1, 4], [20.2, 26.1, 2], [21.1, 35.8, 4], [27.0, 16.7, 2], [27.2, 14.0, 2], [27.2, 40.3, 4], [32.8, 39.3, 2], [40.4, 41.7, 1], [41.8, 40.1, 3], [42.6, 40.1, 2], [69.1, 27.6, 2], [306.7, 435.9, 10]], "BEB_cross_section_Å²": {"8 eV": 0.161, "10 eV": 0.496, "12 eV": 1.7, "15 eV": 4.95, "20 eV": 10.1, "30 eV": 16.7, "50 eV": 21.7, "70 eV": 22.5, "100 eV": 21.4, "200 eV": 16.6, "500 eV": 9.54, "1000 eV": 5.74}, "its_peak": {"eV": 68, "Å²": 22.5}, "BEB_rate_coefficient_for_Maxwellian_electrons_m³_per_s": {"kT = 2 eV": {"value": 1.1e-15, "with_the_methods'_highest_and_lowest_ionisation_energies": [1.1e-15, 1.1e-15]}, "kT = 3 eV": {"value": 6.9e-15, "with_the_methods'_highest_and_lowest_ionisation_energies": [6.9e-15, 7e-15]}, "kT = 5 eV": {"value": 3.8e-14, "with_the_methods'_highest_and_lowest_ionisation_energies": [3.8e-14, 3.9e-14]}, "kT = 10 eV": {"value": 1.8e-13, "with_the_methods'_highest_and_lowest_ionisation_energies": [1.8e-13, 1.8e-13]}}, "on_G₀W₀'s_levels": {"G₀W₀_levels_[binding_eV,kinetic_eV,electrons,make-up]": [[7.0, 33.0, 1, "77% Zr 4d"], [9.5, 27.2, 2, "52% C 2p, 44% Br 4p"], [10.0, 30.4, 2, "80% C 2p"], [10.6, 18.0, 4, "88% Br 4p"], [10.6, 20.9, 2, "76% Br 4p, 22% C 2p"], [10.8, 17.4, 2, "89% Br 4p"], [11.5, 22.3, 4, "73% Br 4p"], [13.9, 37.2, 4, "78% C 2p"], [14.1, 27.1, 2, "85% C 2p"], [14.5, 34.7, 4, "70% C 2p, 26% H 1s"], [18.3, 26.4, 2, "56% C 2p, 29% H 1s"], [18.8, 36.7, 4, "49% C 2p, 25% C 2s"], [23.0, 14.5, 4, "90% Br 4s"], [23.3, 42.1, 4, "54% C 2s, 29% C 2p"], [27.7, 39.8, 2, "61% C 2s, 23% C 2p"], [36.6, 40.4, 3, "97% Zr 4p"], [37.2, 40.2, 3, "97% Zr 4p"], [61.1, 27.8, 2, "97% Zr 4s", "DFT's"], [280.6, 435.4, 10, "99% C 1s", "DFT's"]], "BEB_cross_section_Å²": {"8 eV": 0.151, "10 eV": 0.532, "12 eV": 2.32, "15 eV": 6.11, "20 eV": 11.9, "30 eV": 19.4, "50 eV": 24.7, "70 eV": 25.3, "100 eV": 24.0, "200 eV": 18.4, "500 eV": 10.5, "1000 eV": 6.3}, "its_peak": {"eV": 66, "Å²": 25.3}, "BEB_rate_coefficient_for_Maxwellian_electrons_m³_per_s": {"kT = 2 eV": 1.3e-15, "kT = 3 eV": 8.3e-15, "kT = 5 eV": 4.6e-14, "kT = 10 eV": 2.1e-13}, "agreement": "Its first level, at 7.00 eV, is 1% above ωB97M-V's vertical ionisation energy without its spin–orbit shift. Its peak is 13% above that on Hartree–Fock's levels, and its rate at kT = 3 eV is 21% above theirs."}, "in_ωB97M-V": {"dipole_moment_D": 3.67, "mean_polarisability_Å³": 20.1}, "atoms_in_ωB97X-D3(BJ)_Å": "Zr 0.000 0.000 0.000; C 1.751 -1.699 0.469; C 1.613 -1.641 -0.936; C 0.298 -2.065 -1.274; C -0.368 -2.404 -0.063; C 0.524 -2.162 1.018; H 2.633 -1.399 1.036; H 2.370 -1.286 -1.637; H -0.112 -2.146 -2.280; H -1.396 -2.756 0.023; H 0.317 -2.332 2.075; Br -2.447 0.490 0.271; Br 1.614 1.923 -0.098", "run_times": ["ωB97X-D3(BJ) relaxations of a neutral species, with its vibrations, and its single points in four functionals and with spin–orbit coupling, and its ions at that structure, its Hartree–Fock orbitals and its dipole in small fields, in PySCF (13 atoms): 1,759 s on 8 vCPUs (AMD EPYC).", "ωB97X-D3(BJ) single points of a neutral and its cation, with the neutral's Hartree–Fock orbitals and G0W0 levels, in PySCF (13 atoms): 616 s on 8 vCPUs (AMD EPYC)."]}